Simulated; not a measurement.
{"step": "Ta((CH3)3CNH)(NH2)* → Ta((CH3)3CN)(NH2)* + H*", "face": "ε-TaN(10-11)", "about": "Part of a network of reactions for the thermal atomic layer deposition of TaN on itself. The slab was cut from the crystal at rev-vdW-DF2's lattice (a = 5.210, c = 2.913 Å), and is 9.2 Å thick, with its lowest 58% of atoms held and N outermost. In rev-vdW-DF2 it had the lowest surface energy of 12 endings with the film's own formula, of 4 low-index faces that aren't polar, each in its smallest cell. In rev-vdW-DF2's tests of this slab with Cl, CO and an adatom, a finer k-mesh than the energies' moved an energy of adsorption by up to 0.02 eV (0.7%), a wider cell (where the site was the same) by 0.006 eV (0.3%), and more held layers by 0.03 eV (1.1%), where the percentages are of those energies' mean size. Vibrations are taken on a rigid slab, so by the reduced mass the stretch of a bond to one of its N, other than H's, can be a quarter or more too low. The film is taken to be this form of the crystal, though it may grow in another, or be amorphous.", "method": "Plane-wave PAW DFT in our DFT code. rev-vdW-DF2 made the structures and vibrations, from starts that learned potentials proposed, and r²SCAN+rVV10, optB88-vdW and RPBE are single points on those structures. optB88-vdW is close kin to rev-vdW-DF2, so their agreement shows little, and RPBE has no dispersion, so it binds large fragments too weakly. A star marks what is adsorbed. Each fragment is alone in its cell on a clean face, where a film that grows is crowded and rough. Energies are electronic, with no zero-point energy unless they say so. The slab is Ta48N48, with its lowest 56 atoms held, in a cell of 1.12 nm² by 27.5 Å, with a dipole correction. Its k-mesh is 2×2 shifted for structures and 3×3 shifted for energies, which are extrapolated from a Gaussian smearing of 0.2 eV. Each energy had a search for lower electronic states. rev-vdW-DF2's also tested for a magnet, and the other methods have spin only where it found one. Wavenumbers are with the slab held still, so by the reduced mass the stretch of a bond to one of its atoms is too low, by up to about half where that atom is much the lighter. Reactants and products are each at their lowest found, and apart, from runs that aren't among those timed here. Atoms count as bonded within 1.22 times the sum of their covalent radii plus 0.1 Å, and hollows of different stacking aren't told apart.", "search": "The learned potential PET-MAD began 18 scans and 40 guesses with the bonds half made, and refined the lowest, which it also tried at 24 other places. Another learned potential climbed from 32 copies of the lowest tops. DFT tried 4 of the lowest paths, and a lower one may exist. Moves between sites and conformers are taken to be faster than the step. One calculator jumped between all these structures, which is the likely cause of any warning on its trajectory's energy.", "known_errors": ["Against 15 barriers of small molecules on Ru, Rh, Ir and NiAl, derived from measurements (three are those of functionals that match molecular beams, one of them RPBE), the mean absolute error was 0.41 eV (46% of the mean size) in rev-vdW-DF2, 0.50 (55%) in r²SCAN+rVV10, 0.35 (39%) in optB88-vdW and 0.16 (18%) in RPBE. On average rev-vdW-DF2 put the 7 from the gas 0.56 eV (77%) too low, the 5 splittings on the surface 0.29 eV (31%) too low and the 3 recombinations 0.28 eV (22%) too high. In rev-vdW-DF2, 29 differences between them of over 0.2 eV (0.87 on average) were 58% off, and 86% had the right sign. So rev-vdW-DF2 missed our pass mark (0.2 eV and 25%, with differences under 50% off and 85% right in sign). RPBE met it. Trends between faces are barely tested. No measured case had a halogen, a precursor or a large ligand, or was on Mo or a silicide.", "In all 26 whole reactions that were checked against tabulated enthalpies (of metal halides, carbonyls and RuO₄), all four methods put the way from the gaseous precursor to the film too far uphill, by a mean 1.6 to 1.9 eV a molecule (47% to 57% of the mean size). Their spread doesn't show this error, and how it's shared among the steps is unknown.", "A random 162 steps were searched again on PET-MAD alone, about three times as hard and from another seed. In rev-vdW-DF2 its top was over 0.1 eV lower (about 14% of a typical barrier) in 24, and that much higher in 11. Only 10 of the lower ones were converged saddles that lead to the products, and those were at most 0.5 eV lower.", "As a test of the program alone, VASP made r²SCAN+rVV10 single points on the same structures for 1099 steps of smaller fragments without spin. Its barriers differed from our DFT code's by a mean 0.004 eV (0.6% of their mean size), and by at most 0.03."], "outcome": "The top is a saddle that was converged on DFT's forces, with a negative curvature along its mode. DFT relaxations from its two sides gave the structures before and after it. Those could stop at 0.05 eV/Å, so either may be a shelf and no true minimum.", "top_above_the_reactants_eV": {"rev-vdW-DF2": 0.64, "r²SCAN+rVV10": 0.7, "optB88-vdW": 0.64, "RPBE": 0.58, "range": "0.12 eV, 19% of their mean size (0.06 eV without RPBE)"}, "reaction_energy_eV": {"rev-vdW-DF2": -1.09, "r²SCAN+rVV10": -1.21, "optB88-vdW": -1.14, "RPBE": -1.05, "range": "0.16 eV, 14% of their mean size (0.12 eV without RPBE)", "signs": "agree"}, "rates": {"about": "By transition-state theory, at kT/h over the highest in free energy of the top and the two sides, with no tunnelling, diffusion or count of equivalent paths. Where two fragments meet, a constant is per site, and is to be multiplied by both coverages. The adsorbate's atoms vibrate harmonically on a rigid slab, with imaginary modes and those under 50 cm⁻¹ raised to that, which understates the entropy of what is loosely bound.", "°C": [200, 300, 400], "forward": {"rev-vdW-DF2_zero_point_change_to_the_top_eV": -0.17, "rev-vdW-DF2_prefactor_over_the_top_at_300_°C_per_s": "3.5e+13", "log10_rate_constant_per_s": {"rev-vdW-DF2": [8.4, 9.4, 10.1], "r²SCAN+rVV10": [7.8, 8.9, 9.7], "optB88-vdW": [8.4, 9.4, 10.1], "RPBE": [9.1, 10.0, 10.6], "range": [1.3, 1.1, 0.9], "range_without_RPBE": [0.6, 0.5, 0.4]}}, "backward": {"rev-vdW-DF2_zero_point_change_to_the_top_eV": -0.05, "rev-vdW-DF2_prefactor_over_the_top_at_300_°C_per_s": "1.4e+13", "log10_rate_constant_per_s": {"rev-vdW-DF2": [-4.8, -1.6, 0.6], "r²SCAN+rVV10": [-6.7, -3.2, -0.7], "optB88-vdW": [-5.4, -2.1, 0.2], "RPBE": [-3.7, -0.7, 1.4], "range": [3.0, 2.5, 2.1], "range_without_RPBE": [1.9, 1.6, 1.3]}}}, "in_rev-vdW-DF2": {"apart": {"Ta((CH3)3CNH)(NH2)*": "Ta to 1 N and 4 Ta; N to 1 Ta (×2)", "Ta((CH3)3CN)(NH2)*": "Ta to 1 N and 4 Ta; N to 1 Ta (×2)", "H*": "H to 2 Ta"}, "along_the_path": {"before": {"eV_against_the_top_on_the_structures_mesh": -0.64, "parting_N15–H16_Å": 1.04, "bonded": "Ta to 1 N and 4 Ta; N to 1 Ta (×2)"}, "top": {"eV_against_the_top_on_the_structures_mesh": 0.0, "parting_N15–H16_Å": 1.39, "bonded": "Ta to 1 N and 4 Ta; N to 1 Ta (×2)"}, "after": {"eV_against_the_top_on_the_structures_mesh": -1.42, "parting_N15–H16_Å": 2.73, "bonded": "Ta to 1 N and 4 Ta; N to 1 Ta (×2); H to 1 Ta"}}, "at_the_top": {"bonds_to_the_slab_Å": {"Ta1–N(s)": [2.44], "Ta1–Ta(s)": [2.74, 2.85, 3.01, 3.02], "N15–Ta(s)": [2.16], "N17–Ta(s)": [2.19]}, "own_bonds_Å": {"C2–C6": 1.53, "C6–C7": 1.53, "C6–C11": 1.54, "Ta1–N15": 2.01, "C6–N15": 1.48, "Ta1–H16": 1.9, "Ta1–N17": 2.19}, "bader_charge_e": -0.46, "bader_charges_e": {"Ta1": 0.97, "C2": 0.02, "C6": 0.35, "C7": 0.02, "C11": 0.01, "N15": -1.21, "N17": -1.29}, "work_function_eV": {"clean": 4.28, "with_it": 3.41}, "d_band_centre_of_the_bonded_atoms_when_clean_eV": 0.9, "largest_move_of_a_slab_atom_Å": 0.21, "wavenumbers_cm-1": "1287i 33 48 69 86 113 150 179 201 207 231 259 279 288 349 366 377 457 470 489 532 605 620 672 741 775 894 904 929 946 1010 1014 1168 1200 1206 1336 1345 1371 1418 1422 1424 1440 1445 1453 1483 1616 2909 2924 2934 2972 2994 2997 3004 3009 3016 3320 3425", "structure_Å": "Ta1 0.00 0.00 1.16; C2 0.46 3.63 3.14; H3 0.28 4.15 4.10; H4 1.44 3.13 3.18; H5 0.49 4.37 2.33; C6 -0.66 2.61 2.91; C7 -2.02 3.32 2.84; H8 -2.82 2.60 2.59; H9 -2.25 3.79 3.80; H10 -2.01 4.10 2.06; C11 -0.67 1.56 4.03; H12 -1.46 0.81 3.85; H13 -0.86 2.03 5.01; H14 0.30 1.05 4.09; N15 -0.40 1.91 1.62; H16 -1.51 1.16 1.24; N17 -0.58 -2.07 1.58; H18 0.05 -2.58 2.22; H19 -1.55 -2.27 1.84; Ta(s) 1.26 0.05 -1.28; Ta(s) -2.11 0.04 -0.76; Ta(s) -0.07 -2.53 -0.49; Ta(s) -0.04 2.57 -0.40; N(s) 1.62 -1.49 0.12"}}, "run_times": ["a search for a fragment's poses with the learned potential PET-MAD (115 atoms): 1,087 s on 16 vCPUs (AMD EPYC).", "a search for a step's saddles with the learned potential PET-MAD (115 atoms): 1,572 s on 16 vCPUs (Intel Xeon).", "rev-vdW-DF2 search for a saddle and its ends in our DFT code, with the learned potential PET-MAD choosing the steps, 2 runs (115 atoms): 1,142 to 2,056 s each on 16 vCPUs (AMD EPYC).", "rev-vdW-DF2 relaxation of a slab in our DFT code (96 atoms): 72 s on 16 vCPUs (AMD EPYC).", "rev-vdW-DF2 single point on a slab in our DFT code, with a search for lower electronic states, 3 runs (96 to 115 atoms): 88 to 674 s each on 16 vCPUs (AMD EPYC, Intel Xeon).", "r²SCAN+rVV10 single point on a slab in our DFT code, with a search for lower electronic states, 2 runs (96 to 115 atoms): 250 to 280 s each on 16 vCPUs (AMD EPYC).", "optB88-vdW single point on a slab in our DFT code, with a search for lower electronic states, 2 runs (96 to 115 atoms): 108 to 127 s each on 16 vCPUs (AMD EPYC, Intel Xeon).", "RPBE single point on a slab in our DFT code, with a search for lower electronic states, 2 runs (96 to 115 atoms): 103 to 143 s each on 16 vCPUs (Intel Xeon).", "searches for saddles and their ends with a learned potential, and not DFT (115 atoms): 30 s on one shared H100.", "rev-vdW-DF2 force constants of an adsorbate by finite differences in our DFT code, 4 runs (115 atoms): 588 to 1,566 s each on 16 vCPUs (AMD EPYC, Intel Xeon)."]}